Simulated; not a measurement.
{"formula": "U(BH4)4", "space_group": "Cmcm", "property": "orbital make-up of the electronic states", "method": {"name": "r²SCAN+rVV10, with Löwdin's projections of the states", "program": "our DFT code", "known_error": "In our tests on 61 crystals, our DFT code and VASP agreed within 0.05 eV on a centre and 1 point on a share nine times in ten, but another choice of orbitals often changes a share by 10 to 60% of itself, and typically moves a centre by 0.1 eV, or by 0.3 for an early metal's d and 0.7 for a metal's p."}, "notes": ["Our DFT code projects the states on free atoms' orbitals, made orthogonal by Löwdin's method, and our own script averages over energy, so counts and shares are approximate.", "A shell's centre is the mean energy of the middle 80% of its filled states, over all its element's atoms, and its marks are the means around their 10% and 90% points. Its count includes its share of the bonds, so a formally empty shell has one too.", "Energies are from the valence-band top, and states are counted down to −12 eV, or −17 for U 6d and B 2p. A shell may have gaps between its marks, so its centre is a mean and needn't be a level. Weight in a distant band can pull a mark far out, and the centre too.", "In reality the 5f states of U are much changed by spin–orbit coupling and by correlation, which are left out, so their figures are only a rough guide.", "The shares of the highest filled and the lowest empty state are means over any states that are degenerate with them. Those within 0.3 eV can differ, since a flatter band nearby can outweigh that state.", "Most metals' empty p shells aren't projected on, so their neighbours' counts and shares take in part of that weight.", "The d shell of U is wide enough to take in part of the neighbours' states, so its weight in the filled states can be too high.", "The remaining notes are on the crystal's structure and ground state.", "A real form can lie above another if it is made at high pressure or temperature. DFT can also misrank two forms, as r²SCAN puts rutile above anatase, and hcp Co above bcc.", "A partly filled 5f shell has several states in r²SCAN, and a calculation can end in one that is up to 0.1 eV per atom above the lowest, with another gap and another ranking of the magnetic orders.", "The ground state's moments on uranium are the spins alone, without the orbital moments that spin–orbit coupling brings. The real moments on uranium, and their order, may be quite different, or they may vanish.", "r²SCAN puts the filled 5f levels of uranium too high and the empty ones too low, so the real gap may be much wider than r²SCAN's.", "r²SCAN+rVV10 can choose the wrong magnetic order, or give one to a crystal that really has none."], "caution": "The crystal's structure or ground state is in some doubt; see the notes after the results.", "structure": {"cell": {"a": 7.883, "b": 7.794, "c": 11.596}, "sites": [["U", "4c", 0, 0.1954, 0.25], ["B", "8f", 0, 0.2648, 0.0392], ["B", "8g", 0.2135, 0.9046, 0.25], ["H", "8f", 0, 0.3014, 0.5606], ["H", "8f", 0, 0.3913, 0.104], ["H", "8g", 0.1375, 0.4531, 0.25], ["H", "8g", 0.2024, 0.7474, 0.25], ["H", "16h", 0.1266, 0.182, 0.0707], ["H", "16h", 0.1475, 0.0405, 0.662]], "relaxed_in": "r²SCAN+rVV10", "starting_structure": "a calculated one from the Materials Project"}, "values": {"filled_shells": {"U 6d": {"electrons_per_atom": 2.2, "centre_eV": -5.15, "lower_mark_eV": -8.6, "upper_mark_eV": -3.2}, "U 5f": {"electrons_per_atom": 2.9, "centre_eV": -0.85, "lower_mark_eV": -3.2, "upper_mark_eV": 0.0}, "B 2p": {"electrons_per_atom": 2.5, "centre_eV": -3.35, "lower_mark_eV": -4.7, "upper_mark_eV": -2.3}, "H 1s": {"electrons_per_atom": 0.9, "centre_eV": -4.51, "lower_mark_eV": -8.8, "upper_mark_eV": -2.3}}, "shares_within_0.3_eV_of_the_valence_band_top_percent": {"U 5f": 94, "H 1s": 3, "B 2p": 1, "U 6d": 1}, "shares_within_0.3_eV_of_the_conduction_band_bottom_percent": {"U 5f": 88, "B 2p": 6, "H 1s": 5, "U 6d": 1}, "shares_of_the_highest_filled_state_percent": {"U 5f": 93, "H 1s": 5, "U 6d": 1, "B 2p": 1}, "shares_of_the_lowest_empty_state_percent": {"U 5f": 81, "B 2p": 8, "U 6d": 6, "H 1s": 5}, "other_spins_edge_below_the_valence_band_top_eV": 2.01, "other_spins_edge_above_the_conduction_band_bottom_eV": 0.99, "top_and_bottom_have_opposite_spins": false}, "ground_state": {"method": "r²SCAN+rVV10", "program": "our DFT code", "energy_above_hull_meV_per_atom": 7, "magnetic_order": "ferromagnetic", "kind_of_order_is_decided_in_this_method": false}, "notes_on_the_results": {"notes": ["The remaining notes are on the crystal's structure and ground state.", "The crystal lies 7 meV per atom above another structure of this formula, one from the Materials Project in space group P4_32_12.", "The magnetic order is undecided, since the lowest states are too close to rank with confidence."]}, "run_times": {"this_property": ["Our DFT code, r²SCAN+rVV10 single point with density of states (42 atoms, 108 k-points, 500-point k-mesh for the density of states, spin-polarised): 55 s on 16 vCPUs (AMD EPYC)."]}}